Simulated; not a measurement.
{"formula": "Zr4Co3Cu", "space_group": "Pmm2", "property": "plasma frequency and Fermi velocity", "method": {"name": "r²SCAN", "program": "The DFT code and BoltzTraP2 26.3.1", "known_error": "In our tests on 28 metals, its plasma frequencies missed the measured ones by 13% in the median and were mostly too high, most of all in the magnets Fe and FeSn, at 1.7 and 2.6 times the measured."}, "notes": ["BoltzTraP2 interpolated the bands from 2516 irreducible k-points. The sums over the Fermi surface are at 300 K, without spin–orbit coupling. The plasma frequency is Drude's, unscreened. All electrons are taken to have one mean free path λ, which isn't calculated. Correlations that make electrons heavier are left out.", "These are the figures of the magnetic order that is given, and can change much with that order.", "The remaining notes are on the crystal's structure and ground state.", "r²SCAN puts the magnetic metals Cr, Fe and Co too low in energy beside many of their compounds, so one that has been made can seem unstable, most of all where that element is among its competing phases.", "r²SCAN can give a metal moments that are too large, or that the real one lacks, and can choose the wrong order."], "structure": {"cell": {"a": 3.228, "b": 4.197, "c": 9.828}, "sites": [["Zr", "1a", 0, 0, 0], ["Zr", "1b", 0, 0.5, 0.2908], ["Zr", "1c", 0.5, 0, 0.5048], ["Zr", "1d", 0.5, 0.5, 0.7744], ["Co", "1a", 0, 0, 0.7307], ["Co", "1b", 0, 0.5, 0.5564], ["Co", "1c", 0.5, 0, 0.221], ["Cu", "1d", 0.5, 0.5, 0.064]], "relaxed_in": "r²SCAN", "starting_structure": "a calculated one from the Alexandria database"}, "values": {"plasma_frequency_eV": 2.76, "rms_fermi_velocity_1e5_m_per_s": 2.44, "resistivity_times_mean_free_path_1e-16_ohm_m2": 17.6, "lowest_plasma_frequency_eV": 2.07, "highest_plasma_frequency_eV": 3.34, "resistivity_times_mean_free_path_along_best_axis_1e-16_ohm_m2": 12.6, "resistivity_times_mean_free_path_along_worst_axis_1e-16_ohm_m2": 31.6}, "ground_state": {"method": "r²SCAN", "program": "dft", "energy_above_hull_meV_per_atom": 66, "magnetic_order": "antiferromagnetic"}, "notes_on_the_results": {"notes": ["The plasma frequency is 3.34 eV along b, 2.71 along a and 2.07 along c, with a root mean square of 2.76. On their own k-mesh, these sums have 0.82 states per eV and atom at the Fermi level.", "The resistivity times λ is 12.6 × 10⁻¹⁶ Ω m² along b, 17.0 along a and 31.6 along c, with a harmonic mean of 17.6."]}, "run_times": {"this_property": ["r²SCAN single point with band energies, 18 runs (16 atoms, 336 k-points, spin-polarised): from 47 s (bands at 68 k-points) to 2.9 min (bands at 320 k-points) on 16 vCPUs (AMD EPYC), summing to 35 min.", "BoltzTraP2, band interpolation and Boltzmann transport, 5 runs (16 atoms): from 5 s (22 bands, 68 irreducible k-points) to 59 s (26 bands, 2,516 irreducible k-points) on 4 vCPUs (AMD EPYC), summing to 92 s.", "Together these used 9.5 vCPU-hours."]}}